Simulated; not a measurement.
{"material": "Zn(0001) on TaSi₂(11−21) (C40 structure)", "family": "metal films on silicides and a germanide", "design": {"metal": "Zn(0001)", "substrate": "TaSi2(11-21)"}, "interface": "Zn(0001) on TaSi₂(11−21) (C40 structure)", "metal_structure": "hcp", "model": "A clean film on a clean face, at 0 K. It is strained to a common cell with at least six of its atoms to a layer, and never to a smaller one or a multiple of that, even where the two lattices match, so it usually meets the face at many different sites. The work of adhesion is the work to part them, or twice the metal's surface energy if that is less. The contact angle follows from it by the Young–Dupré equation.", "method": "r²SCAN+rVV10 with PAW at 450 eV, in the DFT code. The learned potential PET-MAD searched for the face's reconstruction and the film's placing, and DFT relaxed the lowest that it found, with the ceramic's lower half held and the film's outer layers rigid. There is no dipole correction. The metal's surface energy is for the film's own strain, by r²SCAN+rVV10, with its own PAW datasets and a smooth cutoff centred on 360 eV. The crystal was strained in the plane as the film is, and its planes' spacing was relaxed. A slab of eight such planes, with one cell in the plane and so no room to reconstruct, was relaxed along its normal, and counted from that crystal. Left free, its planes had moved sideways by under 0.5 Å. With no strain that method gives 0.58 J/m², against 0.58 at 450 eV in the DFT code. Each material's crystal, the ceramic's surface energy and an insulator's band edges were calculated once beforehand, and aren't among this design's timed runs. The crystals and edges are from the DFT code, and a surface energy whose method isn't given above is from the DFT code.", "check_against_measurements": {"summary": "No measurement of wetting was found for these crystals, so the values are unchecked. On insulating oxides and halides, the same method's changes were 0.73 J/m² off, against 0.84 for predicting none.", "properties": {}}, "caution": "Some of these results are doubtful; see the notes after them.", "work_of_adhesion_J_per_m2": 1.42, "work_to_part_J_per_m2": 2.29, "work_to_part_before_sides_relax_J_per_m2": 2.69, "work_to_part_by_PET_MAD_J_per_m2": 1.94, "given_back_as_sides_relax_J_per_m2": {"film": 0.25, "ceramic": 0.14}, "contact_angle_degrees": 0, "metal_surface_energy_J_per_m2": 0.71, "ceramic_surface_energy_mean_of_both_faces_J_per_m2": 2.35, "first_layer_above_highest_ceramic_atom_angstrom": 1.85, "first_layer_to_nearest_ceramic_atom": {"Zn–Si": {"least_angstrom": 2.49, "mean_angstrom": 2.68, "film_atoms": 9, "film_atoms_near_the_least": 8, "near_means_within_angstrom": 0.35}, "Zn–Ta": {"least_angstrom": 2.71, "mean_angstrom": 2.92, "film_atoms": 9, "film_atoms_near_the_least": 8, "near_means_within_angstrom": 0.35}}, "in_the_top_angstrom_of_a_cell_of_the_bare_face": "6 Si and 3 Ta", "area_angstrom2": 57.6, "film_principal_strains": [0.0514, 0.0257], "angle_as_laid_between_film_shortest_in_plane_bond_and_face_shortest_repeat_degrees": 0.0, "k_mesh": [4, 4, 1], "crystals": ["TaSi₂ is indexed in P6422, with a = 4.767 Å, c = 6.556 Å, as DFT relaxed it. It started from the Crystallography Open Database's entry 1532207, which PET-MAD relaxed first."], "structure_relaxed_by_PET_MAD": {"cell_angstrom": [[3.901, 7.105, 0.0], [-8.105, 0.0, 0.0], [0.0, 0.0, 27.282]], "elements": ["Si", "Ta", "Si", "Ta", "Si", "Si", "Si", "Ta", "Si", "Si", "Ta", "Si", "Ta", "Si", "Si", "Si", "Ta", "Si", "Si", "Ta", "Si", "Ta", "Si", "Si", "Si", "Ta", "Si", "Si", "Ta", "Si", "Ta", "Si", "Si", "Si", "Ta", "Si", "Zn", "Zn", "Zn", "Zn", "Zn", "Zn", "Zn", "Zn", "Zn", "Zn", "Zn", "Zn", "Zn", "Zn", "Zn", "Zn", "Zn", "Zn", "Zn", "Zn", "Zn", "Zn", "Zn", "Zn", "Zn", "Zn", "Zn", "Zn", "Zn", "Zn", "Zn", "Zn", "Zn", "Zn", "Zn", "Zn"], "positions_angstrom": [[-1.431, 4.74, 5.5], [0.03, 2.428, 5.718], [-6.653, 0.162, 5.658], [1.06, 5.326, 5.982], [-4.109, 0.518, 5.812], [-5.607, 3.129, 5.872], [-2.431, 2.537, 6.167], [-3.832, 4.926, 6.389], [-1.007, 0.098, 6.205], [-6.672, 1.582, 7.733], [-1.391, 6.362, 7.795], [-0.016, 4.035, 7.862], [-4.177, 2.273, 8.046], [1.133, 6.946, 8.087], [2.431, 4.708, 8.165], [-3.903, 6.522, 8.469], [-1.067, 1.767, 8.523], [-2.434, 4.117, 8.577], [0.004, 5.575, 9.965], [1.402, 3.215, 10.023], [-5.285, 0.895, 10.029], [2.478, 6.246, 10.421], [-4.199, 3.827, 10.374], [-2.877, 1.561, 10.368], [-1.11, 3.386, 10.687], [-2.473, 5.731, 10.766], [0.37, 0.965, 10.776], [-5.248, 2.365, 12.124], [-3.912, 0.092, 12.292], [1.352, 4.894, 12.27], [-2.84, 3.124, 12.612], [-4.234, 5.466, 12.664], [-1.444, 0.805, 12.564], [-6.453, 0.33, 12.882], [0.364, 2.622, 12.871], [-1.04, 4.902, 12.971], [-5.348, 3.873, 14.203], [0.297, 4.264, 15.147], [-6.629, 1.92, 15.241], [-2.769, 4.405, 15.048], [-1.287, 2.124, 15.001], [-4.127, 6.918, 14.759], [-3.883, 1.852, 14.857], [1.42, 6.65, 14.792], [-1.194, 6.646, 14.938], [1.483, 5.185, 17.165], [-1.268, 5.13, 17.141], [0.13, 2.775, 17.321], [-4.021, 5.175, 17.159], [-2.576, 2.764, 17.214], [2.724, 7.499, 17.024], [-5.226, 2.871, 17.108], [0.023, 7.536, 17.157], [-2.672, 7.43, 17.187], [-5.295, 4.363, 19.412], [0.109, 4.363, 19.412], [-6.595, 1.995, 19.412], [-2.593, 4.363, 19.412], [-1.192, 1.995, 19.412], [-3.995, 6.732, 19.412], [-3.893, 1.995, 19.412], [1.409, 6.732, 19.412], [-1.293, 6.732, 19.412], [1.443, 5.153, 21.782], [-1.259, 5.153, 21.782], [0.142, 2.784, 21.782], [-3.961, 5.153, 21.782], [-2.559, 2.784, 21.782], [2.743, 7.521, 21.782], [-5.261, 2.784, 21.782], [0.041, 7.521, 21.782], [-2.661, 7.521, 21.782]]}, "structure_relaxed_by_DFT": {"cell_angstrom": [[3.901, 7.105, 0.0], [-8.105, 0.0, 0.0], [0.0, 0.0, 27.282]], "elements": ["Si", "Ta", "Si", "Ta", "Si", "Si", "Si", "Ta", "Si", "Si", "Ta", "Si", "Ta", "Si", "Si", "Si", "Ta", "Si", "Si", "Ta", "Si", "Ta", "Si", "Si", "Si", "Ta", "Si", "Si", "Ta", "Si", "Ta", "Si", "Si", "Si", "Ta", "Si", "Zn", "Zn", "Zn", "Zn", "Zn", "Zn", "Zn", "Zn", "Zn", "Zn", "Zn", "Zn", "Zn", "Zn", "Zn", "Zn", "Zn", "Zn", "Zn", "Zn", "Zn", "Zn", "Zn", "Zn", "Zn", "Zn", "Zn", "Zn", "Zn", "Zn", "Zn", "Zn", "Zn", "Zn", "Zn", "Zn"], "positions_angstrom": [[-1.431, 4.74, 5.5], [0.03, 2.428, 5.718], [-6.653, 0.162, 5.658], [1.06, 5.326, 5.982], [-4.109, 0.518, 5.812], [-5.607, 3.129, 5.872], [-2.431, 2.537, 6.167], [-3.832, 4.926, 6.389], [-1.007, 0.098, 6.205], [-6.672, 1.582, 7.733], [-1.391, 6.362, 7.795], [-0.016, 4.035, 7.862], [-4.177, 2.273, 8.046], [1.133, 6.946, 8.087], [2.431, 4.708, 8.165], [-3.903, 6.522, 8.469], [-1.067, 1.767, 8.523], [-2.434, 4.117, 8.577], [0.008, 5.571, 9.986], [1.409, 3.219, 10.036], [-5.27, 0.888, 10.039], [2.482, 6.234, 10.446], [-4.192, 3.817, 10.392], [-2.858, 1.558, 10.4], [-1.101, 3.387, 10.694], [-2.465, 5.721, 10.792], [0.362, 0.967, 10.794], [-5.245, 2.361, 12.151], [-3.91, 0.071, 12.287], [1.355, 4.89, 12.313], [-2.804, 3.118, 12.609], [-4.232, 5.485, 12.668], [-1.446, 0.756, 12.651], [-6.444, 0.345, 12.895], [0.351, 2.63, 12.858], [-1.034, 4.894, 13.046], [-5.327, 3.878, 14.228], [0.315, 4.26, 15.148], [-6.623, 1.901, 15.208], [-2.77, 4.392, 15.052], [-1.286, 2.089, 15.013], [-4.115, 6.88, 14.793], [-3.874, 1.826, 14.846], [1.43, 6.605, 14.798], [-1.212, 6.637, 14.954], [1.48, 5.166, 17.176], [-1.272, 5.122, 17.152], [0.115, 2.769, 17.278], [-4.01, 5.157, 17.185], [-2.578, 2.762, 17.18], [2.726, 7.484, 17.05], [-5.232, 2.848, 17.096], [0.033, 7.523, 17.138], [-2.669, 7.445, 17.193], [-5.302, 4.347, 19.367], [0.101, 4.347, 19.367], [-6.603, 1.979, 19.367], [-2.601, 4.347, 19.367], [-1.199, 1.979, 19.367], [-4.002, 6.716, 19.367], [-3.901, 1.979, 19.367], [1.401, 6.716, 19.367], [-1.3, 6.716, 19.367], [1.435, 5.137, 21.737], [-1.267, 5.137, 21.737], [0.135, 2.768, 21.737], [-3.968, 5.137, 21.737], [-2.567, 2.768, 21.737], [2.735, 7.505, 21.737], [-5.268, 2.768, 21.737], [0.034, 7.505, 21.737], [-2.668, 7.505, 21.737]]}, "work_of_adhesion_is_capped": "The calculated work to part is larger than the metal's own work of cohesion, so the work of adhesion is the latter. The work to part is the interface's, and a margin of under about 0.1 J/m² doesn't settle which would break first.", "notes_on_the_results": {"warnings": ["To fit the cell, the film's area is enlarged by over 5%. The metal's surface energy is that strained film's. The comparison with measurements used unstrained ones, so it doesn't test this one.", "The work to part, the contact angle and any cap on the work of adhesion are the strained film's too. A thick film or a drop would shed the strain, and its values would need a less strained cell."]}, "run_times": ["search of a film's placings with PET-MAD (72 atoms): 43 s on 16 vCPUs (AMD EPYC).", "r²SCAN+rVV10 relaxation of a slab, 5 runs (36 to 72 atoms): 42 to 358 s each on 16 vCPUs (AMD EPYC).", "r²SCAN+rVV10 relaxation of a metal's crystal and slab, 4 runs (2 to 8 atoms): 11 to 60 s each on 16 vCPUs (AMD EPYC, Intel Xeon)."]}